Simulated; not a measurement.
{"series": "Core levels of the products of the adsorption of SiCl4 on hexagonal La₂O₃(0001)", "what_changes": "how the surface is ended", "about": "These values are gathered from the members' own records, and the series may have further members that aren't given here. A pair of members is compared in the methods that have both. The methods disagree on it if two put it in opposite orders, each by more than any stated margin, and it's otherwise too close to tell if one is within that margin. Signs are counted likewise. A percentage is null where the mean size is within the margin. Agreement between methods doesn't show that they're right.", "quantities": [{"quantity": "Si 2p3/2 binding energy from the clean face's vacuum level, in eV", "methods_and_checks": ["Plane-wave PAW DFT in VASP 6.6.1, as the difference of total energies with and without a core hole, corrected on a surface for the hole's periodic images. Each functional takes the same structure, which r²SCAN+rVV10 in our DFT code relaxed, mostly from a learned potential's proposal. Each element's binding energies are tied to one measured line, so the functionals' agreement on their size shows little, and it's their changes between members that test them. The runs have a frozen core, and on our test molecules r²SCAN's 2p shifts of Al, Si, P and S were on average 6 to 7% larger than all-electron PySCF's, by up to 0.6 eV, and some metals' were off by as large a share or more. A small shift whose initial- and final-state parts nearly cancel can be off by a larger one. A member with unlike atoms of an element gives the sort that its note names. Unless the quantity names an element, that atom can be of another element from one member to the next, as the one that binds comes first. Outside metals each face has its own zero, its vacuum level, so a change of binding energy between faces includes that of their potentials, and spectra wouldn't show it as it stands. Members can differ in their site and coverage, and their own records have the known errors."], "members": [{"member": "bare hexagonal La₂O₃(0001)", "note": "2p3/2 of Si in Cl3Si, bonded to 3 Cl, and to O of the surface; its own record has a doubt; its sort is unchecked against measurements. Its energy was slow to settle, as La₂O₃'s is without a hole too.", "r²SCAN": 108.19, "HSE06": 108.32, "PBEsol": 107.94}, {"member": "hydroxylated hexagonal La₂O₃(0001), with 10.0 OH per nm²", "note": "2p3/2 of Si in Cl3Si, bonded to 3 Cl, and to O of the surface; its own record has a doubt; its sort is unchecked against measurements. Its energy was slow to settle, as La₂O₃'s is without a hole too.", "r²SCAN": 106.72, "HSE06": 106.78, "PBEsol": 106.51}], "agreement": {"margin": 0.1, "all methods": {"on_each_member's_sign": {"agree": 2, "disagree": 0}, "on_each_pair's_order": {"agree": 1, "disagree": 0}}, "HSE06 against r²SCAN": {"on_each_member's_sign": {"agree": 2, "disagree": 0}, "on_each_pair's_order": {"agree": 1, "disagree": 0}, "mean_difference": 0.095, "mean_absolute_difference_as_percent_of_the_mean_size": 0.1, "mean_absolute_difference_in_changes_between_members_as_percent_of_their_mean_size": 4.8}, "PBEsol against r²SCAN": {"on_each_member's_sign": {"agree": 2, "disagree": 0}, "on_each_pair's_order": {"agree": 1, "disagree": 0}, "mean_difference": -0.23, "mean_absolute_difference_as_percent_of_the_mean_size": 0.2, "mean_absolute_difference_in_changes_between_members_as_percent_of_their_mean_size": 2.7}}}, {"quantity": "shift from free SiCl4's Si bonded to 4 Cl, in eV", "methods_and_checks": ["Plane-wave PAW DFT in VASP 6.6.1, as the difference of total energies with and without a core hole, corrected on a surface for the hole's periodic images. Each functional takes the same structure, which r²SCAN+rVV10 in our DFT code relaxed, mostly from a learned potential's proposal. Each element's binding energies are tied to one measured line, so the functionals' agreement on their size shows little, and it's their changes between members that test them. The runs have a frozen core, and on our test molecules r²SCAN's 2p shifts of Al, Si, P and S were on average 6 to 7% larger than all-electron PySCF's, by up to 0.6 eV, and some metals' were off by as large a share or more. A small shift whose initial- and final-state parts nearly cancel can be off by a larger one. A member with unlike atoms of an element gives the sort that its note names. Unless the quantity names an element, that atom can be of another element from one member to the next, as the one that binds comes first. Outside metals each face has its own zero, its vacuum level, so a change of binding energy between faces includes that of their potentials, and spectra wouldn't show it as it stands. Members can differ in their site and coverage, and their own records have the known errors."], "members": [{"member": "bare hexagonal La₂O₃(0001)", "note": "2p3/2 of Si in Cl3Si, bonded to 3 Cl, and to O of the surface; counted from free SiCl4's Si bonded to 4 Cl; its own record has a doubt; its sort is unchecked against measurements. Its energy was slow to settle, as La₂O₃'s is without a hole too.", "r²SCAN": -2.01, "HSE06": -1.96, "PBEsol": -2.05}, {"member": "hydroxylated hexagonal La₂O₃(0001), with 10.0 OH per nm²", "note": "2p3/2 of Si in Cl3Si, bonded to 3 Cl, and to O of the surface; counted from free SiCl4's Si bonded to 4 Cl; its own record has a doubt; its sort is unchecked against measurements. Its energy was slow to settle, as La₂O₃'s is without a hole too.", "r²SCAN": -3.48, "HSE06": -3.5, "PBEsol": -3.47}], "agreement": {"margin": 0.1, "all methods": {"on_each_member's_sign": {"agree": 2, "disagree": 0}, "on_each_pair's_order": {"agree": 1, "disagree": 0}}, "HSE06 against r²SCAN": {"on_each_member's_sign": {"agree": 2, "disagree": 0}, "on_each_pair's_order": {"agree": 1, "disagree": 0}, "mean_difference": 0.015, "mean_absolute_difference_as_percent_of_the_mean_size": 1.3, "mean_absolute_difference_in_changes_between_members_as_percent_of_their_mean_size": 4.8}, "PBEsol against r²SCAN": {"on_each_member's_sign": {"agree": 2, "disagree": 0}, "on_each_pair's_order": {"agree": 1, "disagree": 0}, "mean_difference": -0.015, "mean_absolute_difference_as_percent_of_the_mean_size": 0.9, "mean_absolute_difference_in_changes_between_members_as_percent_of_their_mean_size": 3.4}}}, {"quantity": "Cl 2p3/2 binding energy from the clean face's vacuum level, in eV", "methods_and_checks": ["Plane-wave PAW DFT in VASP 6.6.1, as the difference of total energies with and without a core hole, corrected on a surface for the hole's periodic images. Each functional takes the same structure, which r²SCAN+rVV10 in our DFT code relaxed, mostly from a learned potential's proposal. Each element's binding energies are tied to one measured line, so the functionals' agreement on their size shows little, and it's their changes between members that test them. The runs have a frozen core, and on our test molecules r²SCAN's 2p shifts of Al, Si, P and S were on average 6 to 7% larger than all-electron PySCF's, by up to 0.6 eV, and some metals' were off by as large a share or more. A small shift whose initial- and final-state parts nearly cancel can be off by a larger one. A member with unlike atoms of an element gives the sort that its note names. Unless the quantity names an element, that atom can be of another element from one member to the next, as the one that binds comes first. Outside metals each face has its own zero, its vacuum level, so a change of binding energy between faces includes that of their potentials, and spectra wouldn't show it as it stands. Members can differ in their site and coverage, and their own records have the known errors."], "members": [{"member": "bare hexagonal La₂O₃(0001)", "note": "2p3/2 of Cl, bonded to 3 La of the surface; its own record has a doubt; its sort is unchecked against measurements. Its energy was slow to settle, as La₂O₃'s is without a hole too.", "r²SCAN": 202.31, "HSE06": 202.32, "PBEsol": 202.39}, {"member": "hydroxylated hexagonal La₂O₃(0001), with 10.0 OH per nm²", "note": "2p3/2 of Cl, bonded to La of the surface; its own record has a doubt; its sort is unchecked against measurements. Its energy was slow to settle, as La₂O₃'s is without a hole too.", "r²SCAN": 201.06, "HSE06": 201.0, "PBEsol": 201.19}], "agreement": {"margin": 0.1, "all methods": {"on_each_member's_sign": {"agree": 2, "disagree": 0}, "on_each_pair's_order": {"agree": 1, "disagree": 0}}, "HSE06 against r²SCAN": {"on_each_member's_sign": {"agree": 2, "disagree": 0}, "on_each_pair's_order": {"agree": 1, "disagree": 0}, "mean_difference": -0.025, "mean_absolute_difference_as_percent_of_the_mean_size": 0.0, "mean_absolute_difference_in_changes_between_members_as_percent_of_their_mean_size": 5.6}, "PBEsol against r²SCAN": {"on_each_member's_sign": {"agree": 2, "disagree": 0}, "on_each_pair's_order": {"agree": 1, "disagree": 0}, "mean_difference": 0.105, "mean_absolute_difference_as_percent_of_the_mean_size": 0.1, "mean_absolute_difference_in_changes_between_members_as_percent_of_their_mean_size": 4.0}}}, {"quantity": "shift from free SiCl4's Cl bonded to Si, in eV", "methods_and_checks": ["Plane-wave PAW DFT in VASP 6.6.1, as the difference of total energies with and without a core hole, corrected on a surface for the hole's periodic images. Each functional takes the same structure, which r²SCAN+rVV10 in our DFT code relaxed, mostly from a learned potential's proposal. Each element's binding energies are tied to one measured line, so the functionals' agreement on their size shows little, and it's their changes between members that test them. The runs have a frozen core, and on our test molecules r²SCAN's 2p shifts of Al, Si, P and S were on average 6 to 7% larger than all-electron PySCF's, by up to 0.6 eV, and some metals' were off by as large a share or more. A small shift whose initial- and final-state parts nearly cancel can be off by a larger one. A member with unlike atoms of an element gives the sort that its note names. Unless the quantity names an element, that atom can be of another element from one member to the next, as the one that binds comes first. Outside metals each face has its own zero, its vacuum level, so a change of binding energy between faces includes that of their potentials, and spectra wouldn't show it as it stands. Members can differ in their site and coverage, and their own records have the known errors."], "members": [{"member": "bare hexagonal La₂O₃(0001)", "note": "2p3/2 of Cl, bonded to 3 La of the surface; counted from free SiCl4's Cl bonded to Si; its own record has a doubt; its sort is unchecked against measurements. Its energy was slow to settle, as La₂O₃'s is without a hole too.", "r²SCAN": -4.41, "HSE06": -4.4, "PBEsol": -4.3}, {"member": "hydroxylated hexagonal La₂O₃(0001), with 10.0 OH per nm²", "note": "2p3/2 of Cl, bonded to La of the surface; counted from free SiCl4's Cl bonded to Si; its own record has a doubt; its sort is unchecked against measurements. Its energy was slow to settle, as La₂O₃'s is without a hole too.", "r²SCAN": -5.66, "HSE06": -5.72, "PBEsol": -5.5}], "agreement": {"margin": 0.1, "all methods": {"on_each_member's_sign": {"agree": 2, "disagree": 0}, "on_each_pair's_order": {"agree": 1, "disagree": 0}}, "HSE06 against r²SCAN": {"on_each_member's_sign": {"agree": 2, "disagree": 0}, "on_each_pair's_order": {"agree": 1, "disagree": 0}, "mean_difference": -0.025, "mean_absolute_difference_as_percent_of_the_mean_size": 0.7, "mean_absolute_difference_in_changes_between_members_as_percent_of_their_mean_size": 5.6}, "PBEsol against r²SCAN": {"on_each_member's_sign": {"agree": 2, "disagree": 0}, "on_each_pair's_order": {"agree": 1, "disagree": 0}, "mean_difference": 0.135, "mean_absolute_difference_as_percent_of_the_mean_size": 2.7, "mean_absolute_difference_in_changes_between_members_as_percent_of_their_mean_size": 4.0}}}, {"quantity": "shift from the substrate's own line, of a surface atom that the species has changed, in eV", "methods_and_checks": ["Plane-wave PAW DFT in VASP 6.6.1, as the difference of total energies with and without a core hole, corrected on a surface for the hole's periodic images. Each functional takes the same structure, which r²SCAN+rVV10 in our DFT code relaxed, mostly from a learned potential's proposal. Each element's binding energies are tied to one measured line, so the functionals' agreement on their size shows little, and it's their changes between members that test them. The runs have a frozen core, and on our test molecules r²SCAN's 2p shifts of Al, Si, P and S were on average 6 to 7% larger than all-electron PySCF's, by up to 0.6 eV, and some metals' were off by as large a share or more. A small shift whose initial- and final-state parts nearly cancel can be off by a larger one. A member with unlike atoms of an element gives the sort that its note names. Unless the quantity names an element, that atom can be of another element from one member to the next, as the one that binds comes first. Outside metals each face has its own zero, its vacuum level, so a change of binding energy between faces includes that of their potentials, and spectra wouldn't show it as it stands. Members can differ in their site and coverage, and their own records have the known errors."], "members": [{"member": "bare hexagonal La₂O₃(0001)", "note": "1s of surface O bonded to 3 La, and to Si of the species; its own record has a doubt; its sort is unchecked against measurements. Its energy was slow to settle, as La₂O₃'s is without a hole too.", "r²SCAN": 2.89, "HSE06": 2.97, "PBEsol": 2.65}, {"member": "hydroxylated hexagonal La₂O₃(0001), with 10.0 OH per nm²", "note": "1s of surface O bonded to 2 La, and to Si of the species; its own record has a doubt; its sort is unchecked against measurements. Its energy was slow to settle, as La₂O₃'s is without a hole too.", "r²SCAN": 2.18, "HSE06": 2.2, "PBEsol": 2.01}], "agreement": {"margin": 0.1, "all methods": {"on_each_member's_sign": {"agree": 2, "disagree": 0}, "on_each_pair's_order": {"agree": 1, "disagree": 0}}, "HSE06 against r²SCAN": {"on_each_member's_sign": {"agree": 2, "disagree": 0}, "on_each_pair's_order": {"agree": 1, "disagree": 0}, "mean_difference": 0.05, "mean_absolute_difference_as_percent_of_the_mean_size": 2.0, "mean_absolute_difference_in_changes_between_members_as_percent_of_their_mean_size": 8.5}, "PBEsol against r²SCAN": {"on_each_member's_sign": {"agree": 2, "disagree": 0}, "on_each_pair's_order": {"agree": 1, "disagree": 0}, "mean_difference": -0.205, "mean_absolute_difference_as_percent_of_the_mean_size": 8.1, "mean_absolute_difference_in_changes_between_members_as_percent_of_their_mean_size": 9.9}}}]}